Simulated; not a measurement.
{"formula": "Cs3KAu2O", "space_group": "Immm", "property": "electric field gradients and quadrupole couplings", "method": {"name": "r²SCAN", "program": "dft", "known_error": "These runs use's own PAW data, which differ from the ground state's."}, "notes": ["The gradients are for atoms at rest. Vzz is the tensor's principal value of largest size. A coupling is the size of eQVzz/h, for the isotope's tabulated quadrupole moment Q (Stone, IAEA, INDC(NDS)-0833, 2021). A site's number counts its element's sites in the structure's order.", "Spin–orbit coupling is left out, which can move the gradients at and beside Au. In our tests it moved some heavy elements' by next to nothing, and Bi's in Bi₂Se₃ by over half.", "The remaining notes are on the crystal's structure and ground state.", "In an intermetallic compound, boride, carbide or silicide of a transition metal, the gap in r²SCAN can be too wide as well as too narrow."], "values": {"sites": {"Cs1": {"Vzz_1e21_V_per_m2": -26.8, "asymmetry": 0.14, "isotope": "133Cs", "quadrupole_coupling_size_MHz": 2.22, "highest_NQR_line_MHz": 0.475}, "Cs2": {"Vzz_1e21_V_per_m2": -13.6, "asymmetry": 0.15, "isotope": "133Cs", "quadrupole_coupling_size_MHz": 1.13, "highest_NQR_line_MHz": 0.241}, "K": {"Vzz_1e21_V_per_m2": -8.56, "asymmetry": 0.12, "isotope": "39K", "quadrupole_coupling_size_MHz": 12.5, "highest_NQR_line_MHz": 6.26}, "Au": {"Vzz_1e21_V_per_m2": -2.12, "asymmetry": 0.67, "Vzz_axis": "along c (towards a neighbouring Cs)", "isotope": "197Au", "quadrupole_coupling_size_MHz": 28.1, "highest_NQR_line_MHz": 15.0}, "O": {"Vzz_1e21_V_per_m2": -2.16, "asymmetry": 0.57, "isotope": "17O", "quadrupole_coupling_size_MHz": 1.34, "highest_NQR_line_MHz": 0.379}}}, "structure": {"cell": {"a": 5.285, "b": 5.765, "c": 18.114}, "sites": [["Cs", "2a", 0, 0, 0], ["Cs", "4j", 0.5, 0, 0.3454], ["K", "2c", 0.5, 0.5, 0], ["Au", "4j", 0.5, 0, 0.1388], ["O", "2d", 0.5, 0, 0.5]], "relaxed_in": "r²SCAN", "starting_structure": "a calculated one from the Alexandria database"}, "ground_state": {"method": "r²SCAN", "program": "dft", "energy_above_hull_meV_per_atom": 43, "magnetic_order": "none"}, "notes_on_the_results": {"notes": ["By Löwdin's projections in the DFT code, Au's d orbitals hold 9.86 electrons, and dxy + dx²−y² − (dxz + dyz)/2 − dz² is 0.00, with z along the axis of Vzz. These counts move charge from anions to cations, so they compare only between sites with like neighbours, and to about 0.03 electron. A positive imbalance makes Vzz more positive, but uneven p orbitals, which aren't counted, often outweigh it.", "The gradient at Au is less sure than the known error says. Those of linear gold(I) were 11 to 38% too small, and those of square-planar gold(III) up to 1.9 mm/s off, most of all where the measured one is near zero."]}, "run_times": {"this_property": ["r²SCAN single point with electric field gradients (7 atoms, 147 k-points): 17 s on 4 vCPUs (Intel Xeon).", "r²SCAN single point (7 atoms, 147 k-points): 15 s on 4 vCPUs (Intel Xeon).", "Together these used 2.1 vCPU-minutes."]}}